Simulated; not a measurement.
{"formula": "CsLi2Ca2Br7", "space_group": "I4/mmm", "property": "spin–orbit splittings at the band edges", "method": {"name": "r²SCAN with spin–orbit coupling", "program": "dft", "known_error": "In our tests on 11 semiconductors with no atom heavier than tellurium, r²SCAN's split-off energies were typically 5% under the measured ones (in Carrier and Wei, arXiv:cond-mat/0403409), while its gaps are usually too narrow, and its spin splittings have had only one test against measurement (Sakano et al., arXiv:1205.3005)."}, "notes": ["The bands, and so the gap, were made self-consistent with spin–orbit coupling, with no atom moved.", "The crystal has an inversion, which with time reversal keeps every level twofold, so no band's spins are split.", "Coordinates of k are in the reciprocal axes of the conventional cell.", "The remaining notes are on the crystal's structure and ground state.", "The gap of a halide in r²SCAN+rVV10 is typically 25 to 35% too narrow, by our tests."], "values": {"r²SCAN_gap_without_the_coupling_eV": 5.31, "r²SCAN_gap_with_the_coupling_eV": 5.26, "valence_top_at": "zone-boundary point k = (0.5, 0.5, 0)", "conduction_bottom_at": "Γ", "valence_spin_splitting_meV": 0, "valence_spin_splitting_coefficient_α_eV_Å": 0, "conduction_spin_splitting_meV": 0, "conduction_spin_splitting_coefficient_α_eV_Å": 0}, "structure": {"cell": {"a": 5.662, "c": 22.386}, "sites": [["Cs", "2a", 0, 0, 0], ["Li", "4d", 0, 0.5, 0.25], ["Ca", "4e", 0, 0, 0.3741], ["Br", "2b", 0, 0, 0.5], ["Br", "4e", 0, 0, 0.2477], ["Br", "8g", 0, 0.5, 0.1259]], "relaxed_in": "r²SCAN+rVV10", "starting_structure": "a calculated one from the Alexandria database"}, "ground_state": {"method": "r²SCAN+rVV10", "program": "dft", "energy_above_hull_meV_per_atom": 18, "magnetic_order": "none"}, "notes_on_the_results": {"notes": ["Without the coupling, neither edge is a threefold level that lies clear of the other bands, so no split-off energy is given."]}, "run_times": {"this_property": ["r²SCAN single point, 2 runs (12 atoms): 12 s (25 k-points) and 24 s (100 k-points) on 4 vCPUs (Intel Xeon).", "r²SCAN single point with band energies, 2 runs (12 atoms, 25 k-points): 21 s (bands at 15 k-points) and 33 s (bands at 33 k-points) on 4 vCPUs (Intel Xeon).", "r²SCAN+SOC single point with band energies (12 atoms, 25 k-points, with a search for the band edges over many further k-points): 11 s on 16 vCPUs (Intel Xeon).", "Together these used 8.9 vCPU-minutes."]}}